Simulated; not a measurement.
{"formula": "Fe3N2", "space_group": "Pbcm", "property": "magnetic moments under pressure", "method": {"name": "r²SCAN, from cells of slightly less and more volume with the shape and atoms relaxed, at 0 K", "program": "dft", "known_error": "In our tests of r²SCAN on three strongly magnetic metals, the net moment's fall with pressure was within 12% of the measured one in two of them, but three times too small in YFe₂, and in 29 crystals whose d ln m/d ln V was 1 or more, another meta-GGA found no magnetic order in half, and typically differed by a factor of two in the rest."}, "notes": ["The remaining notes are on the crystal's structure and ground state.", "r²SCAN can give a metal moments that are too large, or that the real one lacks, and can choose the wrong order."], "caution": "Some of these results are doubtful; see the notes after them.", "values": {"log_moment_slope_with_log_volume": 0.69, "hydrostatic_bulk_modulus_GPa": 151}, "structure": {"cell": {"a": 3.086, "b": 5.709, "c": 12.033}, "sites": [["Fe", "4d", 0.2466, 0.0789, 0.25], ["Fe", "8e", 0.2198, 0.1035, 0.5809], ["N", "4c", 0.745, 0.25, 0], ["N", "4d", 0.2666, 0.4069, 0.25]], "relaxed_in": "r²SCAN", "starting_structure": "a calculated one from the Open Quantum Materials Database"}, "ground_state": {"method": "r²SCAN", "program": "dft", "energy_above_hull_meV_per_atom": 155, "magnetic_order": "antiferromagnetic"}, "notes_on_the_results": {"notes": ["With 2% less and more volume (steps of 0.02 in ln V), and the shape and atoms relaxed, in the same magnetic order, the pressure changes by +3.17 and −2.86 GPa, which is a bulk modulus of 151 GPa. Each 1% of volume changes a by 0.17%, b by 0.43% and c by 0.40%.", "The integral of the spin density's size, which is 1.96 μB per atom, changes by −1.43% when squeezed and by +1.33% when stretched, so d ln m/d ln V is 0.69.", "Its elastic constants didn't settle whether the structure is mechanically stable, and these results are for it with its symmetry kept.", "The remaining notes are on the crystal's structure and ground state.", "The crystal's relaxation began in space group Pnma with 20 atoms in the primitive cell, and didn't keep that symmetry."]}, "run_times": {"this_property": ["r²SCAN relaxation in a fixed cell, 9 runs (40 atoms, 192 k-points, spin-polarised): from 3.5 min (9 steps) to 10 min (8 steps) on 16 vCPUs (Intel Xeon), summing to 59 min."]}}